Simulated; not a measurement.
{"formula": "K3SbS3", "space_group": "P2_13", "property": "Bader charges", "method": {"name": "r²SCAN+rVV10, with Bader's analysis of the density", "program": "our DFT code", "known_error": "In our tests on over 100 crystals, our DFT code's and VASP's mean charges of an element differed by 0.01 e in the median, and by about 0.3 e at most, in perchlorates, where our DFT code's match a calculation with all the electrons."}, "notes": ["A Bader charge is not an oxidation state: in a salt it's usually smaller, and in an alloy it also counts how the atoms share the space.", "Our own script averages the atoms' charges, and gives any maximum of the density on a bond between two like atoms of a non-metal or metalloid to those atoms.", "The values leave out spin–orbit coupling.", "The remaining notes are on the crystal's structure and ground state.", "The gap in r²SCAN+rVV10 is typically 20 to 30% too narrow, by our tests."], "values": {"mean_charges_e": {"K": 0.81, "Sb": 1.05, "S": -1.16}, "mean_basin_volumes_Å3": {"K": 21.5, "Sb": 30.2, "S": 37.3}}, "structure": {"cell": {"a": 9.386}, "sites": [["K", "4a", 0.0611, 0.0611, 0.0611], ["K", "4a", 0.5669, 0.5669, 0.5669], ["K", "4a", 0.8226, 0.8226, 0.8226], ["Sb", "4a", 0.2805, 0.2805, 0.2805], ["S", "12b", 0.0321, 0.2537, 0.3511]], "relaxed_in": "r²SCAN+rVV10", "starting_structure": "a calculated one from the Materials Project"}, "ground_state": {"method": "r²SCAN+rVV10", "program": "our DFT code", "energy_above_hull_meV_per_atom": 0, "magnetic_order": "none"}, "run_times": {"this_property": ["Our DFT code, r²SCAN+rVV10 single point with Bader charges (28 atoms, 54 k-points): 19 s on 16 vCPUs (AMD EPYC)."]}}